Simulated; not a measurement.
{"formula": "Zr2GeSi", "space_group": "P2_1/m", "property": "band gap", "method": {"name": "HSE06, without phonons or spin–orbit coupling", "program": "dft", "known_error": "In our tests HSE06 closed several narrow gaps, of up to 0.3 eV, and an optical one of 0.75 eV. A zero can also be false where the real crystal has a lower symmetry."}, "structure": {"cell": {"a": 5.359, "b": 3.845, "c": 7.075, "beta": 90.24}, "sites": [["Zr", "2e", 0.1247, 0.25, 0.1688], ["Zr", "2e", 0.369, 0.25, 0.6842], ["Ge", "2e", 0.8464, 0.25, 0.5484], ["Si", "2e", 0.6353, 0.25, 0.042]], "relaxed_in": "r²SCAN", "starting_structure": "a calculated one from the Open Quantum Materials Database"}, "values": {"band_gap_eV": 0.0}, "ground_state": {"method": "r²SCAN", "program": "dft", "energy_above_hull_meV_per_atom": 0, "band_gap_eV": 0.0, "magnetic_order": "none"}, "notes_on_the_results": {"notes": ["The valence and conduction bands overlap, by at least 0.64 eV."]}, "run_times": {"this_property": ["HSE06 single point with band energies (8 atoms, 96 k-points, bands at 15 k-points): 22 s on 16 vCPUs (AMD EPYC)."]}}